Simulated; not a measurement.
{"material": "amorphous In₀.₆Si₀.₄O₁.₄₆N₀.₁₆ on 4H-SiC", "family": "amorphous insulators on GaN and silicon carbide", "design": {"channel": "4H-SiC", "host": "In", "guest": "Si", "share": 0.4, "nitrogen": 0.1}, "what": "one cell of amorphous In₀.₆Si₀.₄O₁.₄₆N₀.₁₆", "formula": "In27N7O66Si18", "method": "Quenched from the melt with the learned potential PET-MAD, which also gave the vibrations, and relaxed with its cell in r²SCAN (our DFT code). The gap with vibrations is from one snapshot, so its difference from the gap at rest is noisy. A gap is at Γ. It passes over one filled level for every 20 anions, and up to as many empty ones that are spread over fewer than ten atoms. The optical permittivity is from r²SCAN in VASP.", "check_against_measurements": {"summary": "Barriers for holes were compared with 18 photoemission values from three groups, mostly of simple oxides on GaN. A change of insulator within one group's values was 0.63 eV off, against 1.03 eV for predicting no change, but among the metal oxides alone it was hardly better than predicting no change. Barriers for electrons failed the same check (1.6 eV off, no better than no change), and oxynitrides, the interface's own dipole and the other properties are unchecked.", "properties": {"barrier for holes": {"bar": "missed, with an error in a change of 0.63 eV, where 0.5 was allowed and predicting no change gives 1.03", "least_change_taken_as_resolved": "0.65 eV"}}, "failed": {"barrier for electrons": "an error in a change of 1.63 eV, against a bar of 0.50 and 1.60 for predicting no change"}}, "caveats": ["By our own rule, a cell is partly crystallised if its cations' strongest Bragg peak is over half a perfect crystal's. Glassy ones have 0.15 to 0.4 of it, and some lie between.", "The hybrid's gaps of these glasses can miss those of real films by about 2 eV either way. Silica's is 9.9 eV against a measured 8.9 (Afanas'ev and Stesmans, 2000), and MgO's barriers on GaN are 2.3 eV for holes and 0.1 for electrons, against a measured 1.2 and 2.8 (Supardan and colleagues, 2019)."], "caution": "Some of these results are doubtful; see the notes after them.", "quench_ps": 13.8, "partly_crystallised": false, "density_g_cm3": 5.104, "optical_permittivity_zz": 3.628, "gap_ev": {"r2scan": 1.969, "hse06": 2.949, "dielectric_dependent_pbe0": 3.905, "dielectric_dependent_pbe0_with_vibrations": 3.755}, "cations": {"In": {"anions_around": 5.222, "median_bond_angstrom": 2.16}, "Si": {"anions_around": 4.0, "median_bond_angstrom": 1.637}}, "largest_force_left_ev_angstrom": 0.131, "structure_from_learned_potential": {"lattice_angstrom": [[11.681, 0.0, 0.0], [0.0, 11.681, 0.0], [0.0, 0.0, 11.681]], "sites_fractional": [["In", 0.4095, 0.6509, 0.025], ["O", 0.3327, 0.0763, 0.4118], ["In", 0.8142, 0.0232, 0.9311], ["O", 0.6996, 0.4621, 0.1846], ["O", 0.8616, 0.5696, 0.3379], ["O", 0.4104, 0.8276, 0.9769], ["O", 0.9955, 0.2572, 0.9578], ["In", 0.6373, 0.1231, 0.1809], ["O", 0.9227, 0.3867, 0.1044], ["In", 0.0753, 0.9981, 0.136], ["N", 0.703, 0.4153, 0.4188], ["O", 0.2931, 0.1967, 0.0205], ["O", 0.7328, 0.6606, 0.7575], ["N", 0.4304, 0.7569, 0.725], ["Si", 0.1584, 0.539, 0.0986], ["O", 0.7884, 0.8358, 0.2749], ["O", 0.7342, 0.4694, 0.9324], ["O", 0.4275, 0.5339, 0.804], ["O", 0.2116, 0.9637, 0.9198], ["O", 0.9714, 0.7212, 0.7077], ["O", 0.0641, 0.207, 0.1709], ["O", 0.3066, 0.3153, 0.8279], ["O", 0.0116, 0.8209, 0.1535], ["O", 0.5851, 0.6437, 0.0071], ["O", 0.0344, 0.6022, 0.0926], ["In", 0.4574, 0.3682, 0.7388], ["Si", 0.3282, 0.1408, 0.1426], ["O", 0.1897, 0.8235, 0.6915], ["In", 0.5913, 0.4645, 0.0322], ["In", 0.9361, 0.0321, 0.6164], ["Si", 0.3828, 0.9481, 0.4409], ["O", 0.5118, 0.3121, 0.4528], ["Si", 0.6282, 0.1347, 0.6705], ["O", 0.3109, 0.0081, 0.7049], ["O", 0.4931, 0.1739, 0.6709], ["O", 0.6008, 0.9265, 0.1951], ["In", 0.1686, 0.1334, 0.3258], ["Si", 0.4007, 0.724, 0.3098], ["O", 0.7374, 0.8743, 0.0264], ["O", 0.3117, 0.2398, 0.2415], ["O", 0.831, 0.8562, 0.8332], ["In", 0.4049, 0.1895, 0.5208], ["In", 0.6793, 0.9168, 0.4182], ["O", 0.5779, 0.2913, 0.2396], ["Si", 0.9781, 0.7275, 0.0585], ["O", 0.0168, 0.7597, 0.9296], ["N", 0.2511, 0.0214, 0.1792], ["O", 0.812, 0.5518, 0.5628], ["Si", 0.5883, 0.1897, 0.9035], ["O", 0.3735, 0.7381, 0.1763], ["In", 0.2187, 0.4285, 0.5694], ["O", 0.851, 0.9212, 0.5089], ["O", 0.2551, 0.5895, 0.6633], ["In", 0.5552, 0.8542, 0.6485], ["In", 0.8684, 0.1196, 0.3249], ["In", 0.9571, 0.8561, 0.3539], ["Si", 0.6311, 0.331, 0.5217], ["In", 0.755, 0.4874, 0.7435], ["In", 0.123, 0.695, 0.5883], ["N", 0.0192, 0.02, 0.3107], ["O", 0.2422, 0.5891, 0.0042], ["Si", 0.2283, 0.5573, 0.3635], ["In", 0.8169, 0.3137, 0.9574], ["In", 0.4206, 0.3794, 0.27], ["O", 0.8067, 0.0282, 0.1573], ["O", 0.1853, 0.5439, 0.2336], ["O", 0.8455, 0.6801, 0.0596], ["O", 0.8706, 0.3652, 0.7888], ["O", 0.286, 0.6831, 0.3784], ["O", 0.4605, 0.5678, 0.5828], ["O", 0.5081, 0.6437, 0.3333], ["N", 0.6638, 0.7691, 0.525], ["O", 0.4143, 0.8634, 0.3359], ["O", 0.7968, 0.267, 0.2588], ["O", 0.0664, 0.3311, 0.627], ["O", 0.6954, 0.0778, 0.354], ["O", 0.6846, 0.2068, 0.5616], ["O", 0.4879, 0.0957, 0.8944], ["In", 0.3181, 0.136, 0.8431], ["O", 0.1326, 0.2725, 0.4292], ["Si", 0.0911, 0.0144, 0.873], ["Si", 0.0156, 0.288, 0.5018], ["Si", 0.7362, 0.9057, 0.1632], ["O", 0.6559, 1.0, 0.674], ["O", 0.6191, 0.4049, 0.6424], ["Si", 0.2152, 0.9435, 0.6232], ["Si", 0.0358, 0.3067, 0.0819], ["O", 0.5023, 0.9679, 0.507], ["O", 0.9972, 0.0187, 0.9774], ["O", 0.3356, 0.3175, 0.613], ["O", 0.6695, 0.1963, 0.7879], ["O", 0.3165, 0.4547, 0.3921], ["O", 0.9372, 0.3908, 0.4522], ["O", 0.282, 0.8877, 0.5117], ["O", 0.1337, 0.5489, 0.4669], ["O", 0.144, 0.4011, 0.066], ["In", 0.4158, 0.9151, 0.1328], ["In", 0.3285, 0.3721, 0.9892], ["O", 0.4611, 0.0948, 0.1412], ["O", 0.5324, 0.3202, 0.9129], ["Si", 0.3961, 0.6182, 0.6949], ["N", 0.7006, 0.1685, 0.0011], ["In", 0.8599, 0.5378, 0.1672], ["O", 0.1315, 0.1324, 0.8116], ["In", 0.5951, 0.6074, 0.4815], ["In", 0.0036, 0.2525, 0.7761], ["Si", 0.6957, 0.3568, 0.2773], ["In", 0.3221, 0.8542, 0.8275], ["N", 0.426, 0.466, 0.1058], ["O", 0.8908, 0.108, 0.7702], ["O", 0.9904, 0.7391, 0.4792], ["O", 0.0289, 0.9288, 0.7807], ["In", 0.7189, 0.7223, 0.9247], ["Si", 0.9609, 0.8112, 0.8127], ["O", 0.9328, 0.1766, 0.5035], ["Si", 0.8375, 0.4846, 0.4426], ["In", 0.8326, 0.737, 0.5892], ["O", 0.1099, 0.0171, 0.5777]]}, "structure_after_r2scan": {"lattice_angstrom": [[11.67, -0.404, -0.295], [-0.404, 11.586, 0.483], [-0.295, 0.483, 11.492]], "sites_fractional": [["In", 0.4236, 0.6681, 0.0418], ["O", 0.3537, 0.0961, 0.415], ["In", 0.8266, 0.9951, 0.8887], ["O", 0.6772, 0.4624, 0.1977], ["O", 0.8531, 0.5766, 0.3432], ["O", 0.4197, 0.8395, 0.9754], ["O", 0.9862, 0.234, 0.0045], ["In", 0.6054, 0.1287, 0.1905], ["O", 0.9069, 0.402, 0.0968], ["In", 0.0244, 0.0232, 0.1268], ["N", 0.7191, 0.3922, 0.4349], ["O", 0.3013, 0.2447, 0.0023], ["O", 0.738, 0.6563, 0.7382], ["N", 0.4527, 0.7657, 0.7278], ["Si", 0.1656, 0.5419, 0.1239], ["O", 0.7901, 0.8437, 0.2402], ["O", 0.7275, 0.4716, 0.9286], ["O", 0.4158, 0.522, 0.8188], ["O", 0.2327, 0.9543, 0.9111], ["O", 0.9904, 0.7006, 0.7169], ["O", 0.0241, 0.2447, 0.2323], ["O", 0.1756, 0.3742, 0.8267], ["O", 0.0142, 0.8291, 0.1582], ["O", 0.5913, 0.64, 0.0027], ["O", 0.0538, 0.6132, 0.1388], ["In", 0.4862, 0.406, 0.6991], ["Si", 0.3055, 0.1655, 0.1289], ["O", 0.2111, 0.8319, 0.6944], ["In", 0.584, 0.4536, 0.022], ["In", 0.9384, 0.0232, 0.6103], ["Si", 0.3863, 0.9606, 0.4259], ["O", 0.5134, 0.311, 0.5324], ["Si", 0.6478, 0.0889, 0.6895], ["O", 0.2978, 0.0399, 0.6817], ["O", 0.5127, 0.0672, 0.6629], ["O", 0.6117, 0.9463, 0.1632], ["In", 0.1573, 0.1359, 0.3356], ["Si", 0.378, 0.7663, 0.2891], ["O", 0.7231, 0.8699, 0.9918], ["O", 0.2862, 0.2522, 0.2317], ["O", 0.8589, 0.8261, 0.8324], ["In", 0.3955, 0.1708, 0.5695], ["In", 0.6532, 0.8789, 0.356], ["O", 0.5537, 0.2837, 0.2881], ["Si", 0.9967, 0.7286, 0.0709], ["O", 0.0483, 0.7523, 0.9413], ["N", 0.2073, 0.0518, 0.1447], ["O", 0.8593, 0.5317, 0.5751], ["Si", 0.5614, 0.1731, 0.9051], ["O", 0.3224, 0.7513, 0.1613], ["In", 0.2029, 0.4188, 0.6511], ["O", 0.865, 0.8939, 0.512], ["O", 0.2546, 0.6027, 0.6884], ["In", 0.5908, 0.8285, 0.627], ["In", 0.8681, 0.1323, 0.3217], ["In", 0.9551, 0.8505, 0.3505], ["Si", 0.6529, 0.32, 0.5534], ["In", 0.7941, 0.4914, 0.7528], ["In", 0.1334, 0.7015, 0.5973], ["N", 0.0038, 0.0234, 0.3068], ["O", 0.2402, 0.5933, 0.0151], ["Si", 0.2774, 0.5483, 0.384], ["In", 0.7961, 0.3029, 0.9802], ["In", 0.4118, 0.3838, 0.2474], ["O", 0.826, 0.0352, 0.0874], ["O", 0.2269, 0.519, 0.2539], ["O", 0.8629, 0.6753, 0.0527], ["O", 0.8747, 0.3515, 0.8225], ["O", 0.3044, 0.6883, 0.3883], ["O", 0.4576, 0.5694, 0.6073], ["O", 0.5099, 0.7315, 0.3045], ["N", 0.6705, 0.7403, 0.4971], ["O", 0.3694, 0.9041, 0.3005], ["O", 0.7701, 0.2659, 0.2488], ["O", 0.045, 0.3223, 0.6335], ["O", 0.7, 0.0573, 0.3416], ["O", 0.6998, 0.1949, 0.6], ["O", 0.4503, 0.0761, 0.9009], ["In", 0.3146, 0.184, 0.8357], ["O", 0.1456, 0.2594, 0.4542], ["Si", 0.1105, 0.0012, 0.8664], ["Si", 0.0224, 0.2864, 0.4994], ["Si", 0.7386, 0.9198, 0.1219], ["O", 0.7047, 0.965, 0.6904], ["O", 0.6603, 0.4052, 0.661], ["Si", 0.2145, 0.9491, 0.6066], ["Si", 0.0159, 0.3192, 0.1099], ["O", 0.5134, 0.9276, 0.4728], ["O", 0.0079, 0.9943, 0.9551], ["O", 0.3297, 0.2945, 0.672], ["O", 0.6657, 0.1262, 0.8277], ["O", 0.4068, 0.4946, 0.3846], ["O", 0.9572, 0.3948, 0.4307], ["O", 0.2842, 0.8977, 0.503], ["O", 0.1959, 0.5081, 0.4877], ["O", 0.1288, 0.41, 0.0861], ["In", 0.3299, 0.9378, 0.0813], ["In", 0.2901, 0.431, 0.9537], ["O", 0.4272, 0.1025, 0.1442], ["O", 0.4975, 0.2844, 0.8389], ["Si", 0.3955, 0.6298, 0.714], ["N", 0.6332, 0.2263, 0.0256], ["In", 0.8454, 0.5363, 0.1756], ["O", 0.1395, 0.1335, 0.8131], ["In", 0.5468, 0.6111, 0.4504], ["In", 0.0145, 0.257, 0.8124], ["Si", 0.6816, 0.3496, 0.2951], ["In", 0.3767, 0.901, 0.8065], ["N", 0.4234, 0.4719, 0.0826], ["O", 0.9006, 0.1065, 0.7579], ["O", 0.0083, 0.7216, 0.4718], ["O", 0.0459, 0.9211, 0.7667], ["In", 0.7289, 0.7063, 0.9127], ["Si", 0.988, 0.7926, 0.8146], ["O", 0.928, 0.1754, 0.4935], ["Si", 0.8526, 0.4763, 0.4492], ["In", 0.8424, 0.7176, 0.5801], ["O", 0.1047, 0.0077, 0.5479]]}, "notes_on_the_results": {"known_limit": "Against 12 measured cases on GaN and SiC, ten of this method's conduction edges were within about 0.8 eV, as often high as low. MgO's was about 3 eV too low, and that of an oxide of Al and Ti 1.5 eV too high. So a change in the barrier for electrons between insulators was no better than predicting none. "}, "run_times": ["r²SCAN and HSE06 on the channel's crystal in our DFT code (8 atoms): 8 s on 16 vCPUs (Intel Xeon).", "melt, quench and vibrations of the glass with PET-MAD, 6 runs (118 atoms): 2,722 to 3,165 s each on 4 vCPUs (AMD EPYC).", "r²SCAN relaxation of the glass in our DFT code, 6 runs (118 atoms): 154 to 590 s each on 16 vCPUs (AMD EPYC, Intel Xeon).", "levels of the glass in our DFT code, once with HSE06 and twice with dielectric-dependent PBE0, 6 runs (118 atoms): 252 to 727 s each on 16 vCPUs (AMD EPYC).", "melt and quench of the insulator on the channel with PET-MAD, 10 runs (292 atoms): 660 to 3,371 s each on 16 vCPUs (AMD EPYC, Intel Xeon).", "r²SCAN relaxation of the stack in our DFT code, 10 runs (388 atoms): 188 to 518 s each on 16 vCPUs (AMD EPYC, Intel Xeon)."]}